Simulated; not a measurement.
{"formula": "IrP3", "space_group": "Im-3", "property": "Seebeck coefficient against doping and temperature", "of": {"carriers": "electrons"}, "method": {"name": "Boltzmann equation at a constant relaxation time, on HSE06's bands with spin–orbit coupling, as our own script fitted them to its levels and r²SCAN's", "program": "The DFT code and BoltzTraP2 26.3.1", "known_error": "In our tests on 16 doped crystals with gaps under 1 eV in r²SCAN, it missed 66 measured coefficients by 20 μV/K in the median, and nine in ten by under 70."}, "notes": ["BoltzTraP2 interpolated the bands from 158 k-points that symmetry leaves distinct, and misses further points near the edges by about 1 meV.", "Each mass is that of one parabolic band with as many electrons and the same conductivity or Seebeck coefficient. Those are of the electrons alone, and count the undoped crystal's own among them.", "While one sign of carrier conducts, the coefficient depends on how the relaxation time changes with energy, and not on its length. The second set of values has scattering in proportion to the density of states, which in doped crystals missed measurements by more, nearly always falling short, and sometimes had the wrong sign.", "Doping only moves the Fermi level in the static crystal's bands, which is crude at 10²¹ per cm³. Phonon drag and polarons are left out, and whether the crystal can be so doped or so heated isn't calculated."], "caution": "Some of these results are doubtful; see the notes after them.", "structure": {"cell": {"a": 8.043}, "sites": [["Ir", "8c", 0.25, 0.25, 0.25], ["P", "24g", 0, 0.1392, 0.3542]], "relaxed_in": "r²SCAN", "starting_structure": "a calculated one from the Materials Project"}, "values": {"net_doping_per_cm3": [1e+18, 1e+19, 1e+20, 1e+21], "seebeck_coefficient_microvolt_per_K": {"300 K": [-638, -440, -247, -80], "600 K": [-711, -519, -322, -135], "900 K": [-26, -538, -367, -176]}, "seebeck_coefficient_with_scattering_by_density_of_states_microvolt_per_K": {"300 K": [-576, -379, -192, -66], "600 K": [-316, -474, -284, -110], "900 K": [451, 187, -314, -146]}, "conductivity_over_relaxation_time_1e18_per_ohm_m_s": {"300 K": [0.034, 0.34, 3.3, 26], "600 K": [0.027, 0.27, 2.7, 23], "900 K": [0.069, 0.24, 2.3, 21]}, "undoped_seebeck_coefficient_microvolt_per_K": {"600 K": 408, "900 K": 276}, "undoped_seebeck_coefficient_with_scattering_by_density_of_states_microvolt_per_K": {"600 K": 613, "900 K": 396}, "undoped_conductivity_over_relaxation_time_1e18_per_ohm_m_s": {"600 K": 0.0045, "900 K": 0.097}, "undoped_carriers_of_each_sign_per_cm3": {"600 K": 2.5e+16, "900 K": 5.9e+17}, "fermi_level_above_the_conduction_band_bottom_eV": {"300 K": [-0.13, -0.07, 0.0, 0.1], "600 K": [-0.32, -0.2, -0.07, 0.08], "900 K": [-0.5, -0.34, -0.16, 0.04]}, "conductivity_mass_in_electron_masses": {"300 K": [0.83, 0.83, 0.85, 1.1], "600 K": [1.0, 1.0, 1.1, 1.2], "900 K": [1.2, 1.2, 1.2, 1.3]}, "seebeck_mass_in_electron_masses": {"300 K": [3.1, 3.1, 3.1, 2.8], "600 K": [2.8, 2.8, 2.8, 2.6], "900 K": [2.7, 2.7, 2.7, 2.6]}, "highest_power_factor_over_relaxation_time_1e10_W_per_m_K2_s": {"300 K": 25, "600 K": 45, "900 K": 65}, "doping_at_that_power_factor_per_cm3": {"300 K": 3e+20, "600 K": 6e+20, "900 K": 1e+21}, "seebeck_coefficient_at_that_power_factor_microvolt_per_K": {"300 K": -159, "600 K": -173, "900 K": -176}, "gap_of_these_bands_eV": 0.78}, "ground_state": {"method": "r²SCAN", "program": "dft", "energy_above_hull_meV_per_atom": 0, "magnetic_order": "none"}, "notes_on_the_results": {"notes": ["The bands are r²SCAN's, corrected by a fit to HSE06's own levels at 46 k-points. Near the edges the fit misses a point that is left out of it by about 2 meV, on average.", "The bands have a gap of 0.78 eV, against a gap of 0.37 eV in r²SCAN with spin–orbit coupling.", "Within 0.3 eV of their bottom, the conduction bands have minima at a point near k = (0.32, 0, 0.01) (6 valleys) and at H (one valley, shared by 2 bands, 0.16 eV higher). Here k is in the reciprocal axes of the conventional cell. Valleys with a barrier of under 15 meV between them count as one.", "The undoped crystal's own electrons and holes change the coefficient by 10 μV/K or more up to 10¹⁹ per cm³ at 900 K, and the second set's often at heavier doping and lower temperature too. Those values hang on the gap, and on giving electrons and holes the same relaxation time.", "The undoped values hang on the gap, and the coefficient above all on the assumption that electrons and holes have the same relaxation time. At 600 K they hold only for a perfect crystal, since a real one's defects can outnumber so few carriers. At 300 K the gap is too wide for the sums to give them.", "The highest power factor is sought among the dopings of 10¹⁷ to 10²¹ per cm³ that give the coefficient the carriers' own sign, and leave the Fermi level within 0.5 eV of the gap. At 900 K it is still rising at one of those limits.", "The remaining notes are on the crystal's structure and ground state.", "In r²SCAN, a gap as narrow as this crystal's is often half the real one, or less."]}, "run_times": {"this_property": ["r²SCAN+SOC single point with band energies, 6 runs (16 atoms, 5×5×5 k-mesh): from 7 s (bands at 2 k-points) to 45 s (bands at 89 k-points) on 16 vCPUs (AMD EPYC), summing to 1.9 min.", "Gaussian-process model of a hybrid's correction to the bands, 4 runs: 1 to 2 s each on 4 vCPUs (Intel Xeon), summing to 5 s.", "HSE06+SOC single point with band energies, 4 runs (16 atoms, 3×3×3 k-mesh, light settings): from 96 s (bands at 9 k-points) to 2.2 min (bands at 12 k-points) on 16 vCPUs (AMD EPYC), summing to 7.3 min.", "BoltzTraP2, band interpolation and Boltzmann transport (16 atoms, 6 bands, 158 irreducible k-points): 3 s on 4 vCPUs (Intel Xeon).", "BoltzTraP2, band interpolation and search for valleys (16 atoms, 6 bands, 158 irreducible k-points): 2 s on 4 vCPUs (Intel Xeon).", "Together these used 2.5 vCPU-hours."]}}